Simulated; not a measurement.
{"guest": "F", "face": "θ-CuAl₂(001)", "about": "F on the face and between the atoms under it. That bears on whether it gathers at the face of a growing film of CuAl2, or is buried in it. The face was cut from the crystal with a = 6.04, c = 4.87 Å, with Al outermost.", "coverage": "1 F atom in the cell, or 1.4 on each nm²", "method": "Plane-wave PAW DFT in VASP 6.6.1, with its usual datasets at 450 eV. rev-vdW-DF2 made the structures, from the proposals of the learned potential PET-MAD. RPBE, BEEF-vdW and r²SCAN+rVV10 are single points on those, with all lengths scaled to each one's own lattice. The face is an ideal one, in a small cell with no other defect, and energies are electronic unless they say otherwise. The slab is Al48Cu20, 11.9 Å thick with its lowest 24 atoms held, in a cell of 0.73 nm² by 25.7 Å. Its k-mesh is 3×3 for structures and 4×4 shifted for energies, which are extrapolated from a Gaussian smearing of 0.2 eV, and have a dipole correction. The slab's runs have no spin, and each state was tested for a magnet from one start in rev-vdW-DF2. Against rev-vdW-DF2's, lengths are +1.1% in RPBE, +0.4% in BEEF-vdW, -1.1% in r²SCAN+rVV10. A depth is measured from the surface that a ball of radius 4 Å traces as it rolls over the film's nuclei. An atom is on the face where that is negative, shallow down to 2.15 Å, and deep from there to 5 Å.", "search": "PET-MAD relaxed 151 starts of the atom, on the face and under it, and found 10 minima that leave the other atoms on their sites. DFT relaxed the lowest few of each zone. A zone's state is the lowest that ended there. Any structure in which whole planes of the film had slid was set aside, even if lower, since these values are for the unfaulted film. PET-MAD then tried 10 bands between near minima, and 48 pushes of the atom. A top is the highest saddle that DFT converged on the lowest route that was found between two states, and was followed down on both sides. A route may begin at any site on the face whose depth is less than −0.8 Å, since moves along the face are taken to be easier. A lower state or route may exist, and a hop this near the face needn't have the bulk's barrier.", "known_errors": ["Our check against measurements, mostly quoted ones, had only lone atoms in pure metals, with no halogen and only two on a lattice site. It added the interstitials' zero-point energies. For the deepest H's energy against the enthalpy of solution in the bulk, in 14 cases (H), rev-vdW-DF2 was off by a mean 0.11 eV (24% of their mean size), and by 21% in the changes between them, which met our mark. The first figure is 42% in RPBE, 52% in BEEF-vdW and 23% in r²SCAN+rVV10. For the face's state against the deepest, beside the enthalpy of segregation, in 15 cases (C, S, Si and H), rev-vdW-DF2 was off by a mean 0.29 eV (23% of their mean size), and by 56% in the changes between them, which missed our mark. The first figure is 25% in RPBE, 25% in BEEF-vdW and 30% in r²SCAN+rVV10. Those on a lattice site were off by 0.70 eV (50%) and 0.75 eV (79%), against measurements that we had marked beforehand as weak.", "For the barriers against measured ones, most of which are of diffusion in the bulk and were set beside the inner hop's, in 15 cases (C, H, N and O), rev-vdW-DF2 was off by a mean 0.24 eV (18% of their mean size), and by 34% in the changes between them, which missed our mark. The first figure is 17% in RPBE, 19% in BEEF-vdW and 19% in r²SCAN+rVV10.", "In random samples, the differences between a case's states and tops moved by a mean 0.01 eV (1% of their mean size) and at most 0.10 eV, in 174 cases, with two more k-points each way in rev-vdW-DF2. Lone atoms' formation energies then moved by a mean 0.01 eV (1% of their mean size) and at most 0.14 eV, in 171 cases. The Bader charges' grid wasn't tested.", "Our DFT code, a second code with its own datasets, differed on the energies between states and tops by a mean 0.02 eV (1% of their mean size) and at most 0.14 eV, in 122 cases, and in r²SCAN+rVV10 by a mean 0.02 eV (1% of their mean size) and at most 0.15 eV, in 122 cases. It didn't repeat the formation energies.", "On lattice sites, a larger slab moved those differences in rev-vdW-DF2 by a mean 0.11 eV (13% of their mean size) and at most 0.53 eV, in 18 cases, and the formation energies by a mean 0.09 eV (5% of their mean size) and at most 0.59 eV, in 20 cases.", "Between the atoms, a larger slab moved those differences in rev-vdW-DF2 by a mean 0.08 eV (4% of their mean size) and at most 0.37 eV, in 9 cases, and the formation energies by a mean 0.05 eV (4% of their mean size) and at most 0.20 eV, in 9 cases.", "With three times the starts, on the same potential, 1 of 119 states and 1 of 15 tops were new or over 0.05 eV lower."], "states": {"on the face": {"formation_energy_eV": {"from": "HF less ½ H2, in the gas", "rev-vdW-DF2": -1.77, "RPBE": -1.57, "BEEF-vdW": -1.82, "r²SCAN+rVV10": -1.85, "range": "0.28 eV, 16% of their mean size", "signs": "agree"}, "in_rev-vdW-DF2": {"depth_Å": -1.7, "height_over_the_clean_face's_outermost_atoms_Å": 2.02, "nearest_neighbours_Å": {"Al": [1.7]}, "bader_charge_e": -0.88, "largest_move_of_a_film_atom_Å": 0.43, "strain_energy_of_the_film_without_its_guests_on_the_structures_mesh_eV": 0.15, "wavenumbers_cm-1": "63 120 554", "it_and_its_neighbours_Å": "F 0.00 0.00 2.02; Al 0.00 -0.45 0.38"}}, "shallow": {"formation_energy_eV": {"from": "HF less ½ H2, in the gas", "rev-vdW-DF2": -0.38, "RPBE": 0.17, "BEEF-vdW": -0.18, "r²SCAN+rVV10": -0.36, "range": "0.55 eV, 202% of their mean size", "signs": "differ"}, "energy_over_that_on_the_face_eV": {"rev-vdW-DF2": 1.39, "RPBE": 1.74, "BEEF-vdW": 1.64, "r²SCAN+rVV10": 1.49, "range": "0.35 eV, 22% of their mean size", "signs": "agree"}, "in_rev-vdW-DF2": {"depth_Å": 1.65, "height_over_the_clean_face's_outermost_atoms_Å": -1.71, "nearest_neighbours_Å": {"Al": [1.83, 1.83]}, "bader_charge_e": -1.05, "largest_move_of_a_film_atom_Å": 0.39, "strain_energy_of_the_film_without_its_guests_on_the_structures_mesh_eV": 0.88, "wavenumbers_cm-1": "202 209 463", "it_and_its_neighbours_Å": "F 0.00 0.00 -1.71; Al 0.00 -1.74 -2.28; Al 0.00 1.74 -2.29"}}, "deep": {"formation_energy_eV": {"from": "HF less ½ H2, in the gas", "rev-vdW-DF2": -0.51, "RPBE": 0.0, "BEEF-vdW": -0.33, "r²SCAN+rVV10": -0.51, "range": "0.51 eV, 151% of their mean size", "signs": "too near zero to tell"}, "energy_over_that_on_the_face_eV": {"rev-vdW-DF2": 1.26, "RPBE": 1.57, "BEEF-vdW": 1.49, "r²SCAN+rVV10": 1.34, "range": "0.31 eV, 22% of their mean size", "signs": "agree"}, "in_rev-vdW-DF2": {"depth_Å": 4.38, "height_over_the_clean_face's_outermost_atoms_Å": -4.54, "nearest_neighbours_Å": {"Al": [1.8, 1.8]}, "bader_charge_e": -1.04, "largest_move_of_a_film_atom_Å": 0.45, "strain_energy_of_the_film_without_its_guests_on_the_structures_mesh_eV": 0.65, "wavenumbers_cm-1": "135 204 511", "it_and_its_neighbours_Å": "F 0.00 0.00 -4.54; Al 0.00 1.80 -4.62; Al 0.00 -1.80 -4.62"}}}, "barriers": {"rates": "By transition-state theory for one atom, at kT/h over the highest in free energy of the top and the two states, with no tunnelling or count of equivalent paths. Only that atom vibrates, harmonically and as in rev-vdW-DF2, with modes under 50 cm⁻¹ raised to that. At a top it has the two modes across its own motion.", "°C": [200, 300, 400], "from the face to the shallow state": {"route": "PET-MAD's route has 1 saddle.", "inward": {"barrier_eV": {"rev-vdW-DF2": 2.14, "RPBE": 2.4, "BEEF-vdW": 2.27, "r²SCAN+rVV10": 2.37, "range": "0.26 eV, 11% of their mean size"}, "rev-vdW-DF2_zero_point_change_to_the_top_eV": -0.02, "rev-vdW-DF2_prefactor_at_300_°C_per_s": "2.4e+12", "log10_rate_constant_per_s": {"rev-vdW-DF2": [-10.2, -6.2, -3.5], "RPBE": [-13.0, -8.6, -5.4], "BEEF-vdW": [-11.6, -7.4, -4.4], "r²SCAN+rVV10": [-12.6, -8.2, -5.2], "range": [2.8, 2.4, 1.9]}}, "outward": {"barrier_eV": {"rev-vdW-DF2": 0.75, "RPBE": 0.66, "BEEF-vdW": 0.63, "r²SCAN+rVV10": 0.88, "range": "0.25 eV, 34% of their mean size"}, "rev-vdW-DF2_zero_point_change_to_the_top_eV": -0.03, "rev-vdW-DF2_prefactor_at_300_°C_per_s": "9.6e+12", "log10_rate_constant_per_s": {"rev-vdW-DF2": [5.2, 6.6, 7.6], "RPBE": [6.2, 7.4, 8.3], "BEEF-vdW": [6.5, 7.7, 8.5], "r²SCAN+rVV10": [3.9, 5.5, 6.7], "range": [2.6, 2.2, 1.8]}}, "top_in_rev-vdW-DF2": {"depth_Å": 0.2, "height_over_the_clean_face's_outermost_atoms_Å": -0.54, "nearest_neighbours_Å": {"Al": [1.94, 2.08, 2.09]}, "bader_charge_e": -1.08, "largest_move_of_a_film_atom_Å": 0.81, "strain_energy_of_the_film_without_its_guests_on_the_structures_mesh_eV": 0.87, "wavenumbers_cm-1": "153 229", "it_and_its_neighbours_Å": "F 0.00 0.00 -0.54; Al 0.00 -0.99 -2.21; Al -1.75 0.67 0.36; Al 1.75 0.67 0.36"}, "minima_on_its_two_sides_in_rev-vdW-DF2": {"outer": {"is": "on the face", "depth_Å": -1.44, "eV_against_the_top_on_the_structures_mesh": -2.0}, "inner": {"is": "shallow", "depth_Å": 1.62, "eV_against_the_top_on_the_structures_mesh": -0.74}}}, "from the shallow state to the deep state": {"route": "PET-MAD's route has 1 saddle.", "inward": {"barrier_eV": {"rev-vdW-DF2": 0.53, "RPBE": 0.46, "BEEF-vdW": 0.48, "r²SCAN+rVV10": 0.53, "range": "0.07 eV, 14% of their mean size"}, "rev-vdW-DF2_zero_point_change_to_the_top_eV": -0.02, "rev-vdW-DF2_prefactor_at_300_°C_per_s": "5.5e+12", "log10_rate_constant_per_s": {"rev-vdW-DF2": [7.3, 8.3, 8.9], "RPBE": [8.0, 8.9, 9.5], "BEEF-vdW": [7.8, 8.7, 9.3], "r²SCAN+rVV10": [7.2, 8.2, 8.9], "range": [0.8, 0.7, 0.6]}}, "outward": {"barrier_eV": {"rev-vdW-DF2": 0.66, "RPBE": 0.63, "BEEF-vdW": 0.62, "r²SCAN+rVV10": 0.68, "range": "0.06 eV, 9% of their mean size"}, "rev-vdW-DF2_zero_point_change_to_the_top_eV": -0.02, "rev-vdW-DF2_prefactor_at_300_°C_per_s": "4.1e+12", "log10_rate_constant_per_s": {"rev-vdW-DF2": [5.8, 7.0, 7.8], "RPBE": [6.1, 7.3, 8.1], "BEEF-vdW": [6.1, 7.3, 8.1], "r²SCAN+rVV10": [5.5, 6.8, 7.6], "range": [0.6, 0.5, 0.5]}}, "top_in_rev-vdW-DF2": {"depth_Å": 2.82, "height_over_the_clean_face's_outermost_atoms_Å": -3.03, "nearest_neighbours_Å": {"Al": [1.91, 1.92]}, "bader_charge_e": -1.08, "largest_move_of_a_film_atom_Å": 0.64, "strain_energy_of_the_film_without_its_guests_on_the_structures_mesh_eV": 0.99, "wavenumbers_cm-1": "216 348", "it_and_its_neighbours_Å": "F 0.00 0.00 -3.03; Al 0.00 1.71 -2.19; Al 0.00 -1.67 -2.08"}, "minima_on_its_two_sides_in_rev-vdW-DF2": {"outer": {"is": "shallow", "depth_Å": 1.64, "eV_against_the_top_on_the_structures_mesh": -0.55}, "inner": {"is": "deep", "depth_Å": 4.35, "eV_against_the_top_on_the_structures_mesh": -0.64}}}}, "doubts": ["Some of these results are doubtful; see the notes after them."], "notes_on_the_results": {"doubts": ["The state on the face wasn't fully relaxed, and has a force of 0.05 eV/Å."]}, "run_times": ["rev-vdW-DF2 single points on a crystal at several volumes in VASP (6 atoms): 532 s on 16 vCPUs (AMD EPYC).", "RPBE single points on a crystal at several volumes in VASP (6 atoms): 125 s on 16 vCPUs (AMD EPYC).", "BEEF-vdW single points on a crystal at several volumes in VASP (6 atoms): 625 s on 16 vCPUs (AMD EPYC).", "r²SCAN+rVV10 single points on a crystal at several volumes in VASP (6 atoms): 693 s on 16 vCPUs (AMD EPYC).", "a search with the learned potential PET-MAD, 6 runs (68 to 69 atoms): 23 to 941 s each on 16 vCPUs (AMD EPYC, Intel Xeon).", "rev-vdW-DF2 relaxation of a slab in VASP, with the learned potential PET-MAD choosing the steps, 8 runs (68 to 69 atoms): 748 to 1,757 s each on 16 vCPUs (AMD EPYC, Intel Xeon).", "rev-vdW-DF2 single point on a slab in VASP, with Bader's charges by critic2, 7 runs (68 to 69 atoms): 374 to 692 s each on 16 vCPUs (AMD EPYC).", "RPBE, BEEF-vdW and r²SCAN+rVV10 single points on a slab in VASP, 6 runs (68 to 69 atoms): 2,288 to 3,350 s each on 16 vCPUs (AMD EPYC, Intel Xeon).", "rev-vdW-DF2 test for spin in VASP (68 atoms): 2,000 s on 16 vCPUs (AMD EPYC).", "rev-vdW-DF2 test for spin, force constants of a guest, and single point without it in VASP, 5 runs (69 atoms): 1,931 to 9,970 s each on 16 vCPUs (AMD EPYC).", "rev-vdW-DF2 search for a saddle in VASP, with the learned potential PET-MAD choosing the steps, 2 runs (69 atoms): 1,118 to 1,188 s each on 16 vCPUs (AMD EPYC).", "rev-vdW-DF2 relaxations from a saddle's two sides in VASP, with the learned potential PET-MAD choosing the steps, 2 runs (69 atoms): 2,659 to 3,359 s each on 16 vCPUs (AMD EPYC).", "rev-vdW-DF2 relaxation of a molecule, and its single points in four functionals, in VASP, 2 runs (2 atoms): 132 to 278 s each on 16 vCPUs (AMD EPYC, Intel Xeon)."]}